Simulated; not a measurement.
{"formula": "Y2SbP", "space_group": "R-3m", "property": "band gap", "method": {"name": "HSE06, without phonons or spin–orbit coupling, but for the values that name the coupling", "program": "dft", "known_error": "In our tests HSE06 closed several narrow gaps, of up to 0.3 eV, and an optical one of 0.75 eV. A zero can also be false where the real crystal has a lower symmetry."}, "values": {"band_gap_eV": 0.0, "band_gap_with_spin_orbit_eV": 0.0}, "structure": {"cell": {"a": 4.158, "c": 20.777}, "sites": [["Y", "6c", 0, 0, 0.2422], ["Sb", "3a", 0, 0, 0], ["P", "3b", 0, 0, 0.5]], "relaxed_in": "r²SCAN+rVV10", "starting_structure": "a calculated one from the Alexandria database"}, "ground_state": {"method": "r²SCAN+rVV10", "program": "dft", "energy_above_hull_meV_per_atom": 38, "band_gap_eV": 0.0, "band_gap_with_spin_orbit_eV": 0.0, "magnetic_order": "none"}, "notes_on_the_results": {"notes": ["When HSE06 is made self-consistent with spin–orbit coupling, there is still no gap."]}, "run_times": {"this_property": ["HSE06 single point with band energies (4 atoms, 196 k-points, bands at 1 k-point): 13 s on 16 vCPUs (AMD EPYC).", "r²SCAN+SOC single point with band energies (4 atoms, 256 k-points, with a search for the band edges over many further k-points): 7 s on 16 vCPUs (AMD EPYC).", "HSE06+SOC single point with band energies (4 atoms, 196 k-points, bands at 1 k-point): 44 s on 16 vCPUs (AMD EPYC).", "r²SCAN single point, 2 runs (4 atoms): 5 s (108 k-points) and 12 s (2,048 k-points) on 4 vCPUs (AMD EPYC).", "r²SCAN single point with band energies (4 atoms, 500 k-points, bands at 213 k-points): 10 s on 4 vCPUs (AMD EPYC).", "Together these used 19 vCPU-minutes."]}}